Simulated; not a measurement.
{"title": "the first reaction of F₂ near the Si–Si dimer bond of (*Si)₂(*SiH)SiF, on Si(100)-(2×1), with one H on each dimer atom", "sort": "an etchant's first reaction at a bond", "process": "chemical etching, by neutral molecules or atoms in a vacuum, with no ions, light or solvent", "equation": "the surface + F₂(g) → 2 F (together on a further Si51), with the surface's Si46–Si51 and Si51–H74 parted, and Si46–H74 formed", "notation": "A star marks an atom that is bound to the rest of the solid, a dot a dangling bond, and (g) one molecule or atom in the gas.", "surface": "Si(100)-(2×1), with one H on each dimer atom. On the reacting Si atom, F took the place of H.", "molecules": ["F₂, fluorine"], "method": {"slab": "The slab was cut from the bulk crystal, with 7 atomic layers and an H-capped back. The lowest 2 layers and their H are held. For this record DFT relaxed all but the 32 held atoms of the slab's 80 (Si₅₆H₂₃F), in a periodic cell of 10.87 by 10.87 Å at 90° (1.18 nm²) that is 25 Å high.", "dft": "Plane-wave PAW DFT, with a cutoff of 570 eV (around which the plane waves fade out), a 2×2 mesh of k-points shifted from Γ by 0.5 and 0.5 of a step, Gaussian smearing of 0.01 eV and a dipole correction. Each gas is one molecule in a box, at the same cutoff. Structures were converged on r²SCAN+rVV10's own forces, to 0.03 eV/Å unless a doubt says otherwise, by our optimiser, in which a learned potential only chooses the next point. Each energy is then a single point with a search for lower electronic states, magnetic ones included. The values in HSE06-D3(BJ), rev-vdW-DF2 and RPBE are such single points on r²SCAN+rVV10's structures, and not those methods' own minima or saddles. RPBE has no dispersion term, so can put a state that dispersion binds, as it does a large adsorbed molecule, far too high.", "search": "Paths were searched with the potential PET-MAD (PET-MAD-S 1.6, learned from r²SCAN without spin), with D3(BJ) added. From 3 choices of reacting atoms it relaxed 80 poses with the bonds half made, tried to climb from 16 of them to saddles, and drove the bonds from 10 other starts, and found 10 paths, repeats included. The choices were of these sorts: end on; side on. One of the lowest paths was then tried in DFT. Each saddle has a negative curvature in DFT, and was followed down on both sides. A lower path, or another reaction altogether, may exist. Any barrier between the gas and the path's start wasn't searched for in DFT. Beside those counts, a second search from 40 new starts, with another learned potential, offered DFT no further path. Paths that begin after some other reaction were refused.", "zero_point_terms": "They are harmonic, from the vibrations of 13 atoms at and around the reacting bonds, with all the others held.", "warnings": "The optimiser's points go through the program's interface for dynamics, which can warn of a trajectory's energy whenever the search jumps to an unrelated structure. A real change of electronic state at a given structure shows against its single point, and is then listed as a doubt."}, "known_errors": ["Where 17 saddles from the same search were set against experiments, mostly for small molecules on silicon and metals, r²SCAN+rVV10's energy from the gas was off by 0.38 eV on average (70% of their mean size), and too low in 16. Against seven measured activation energies of eliminations from silanes, halodisilanes and germanes in the gas, r²SCAN+rVV10 with zero-point terms was off by 0.18 eV on average (8%), and missed our mark on the changes between like reactions (0.28 eV off, or about 100% of their mean size). On those molecules ωB97M-V (7%) and CCSD(T) (5%) met our marks. The highest step of one atom's removal didn't predict the measured activation energies of eight whole etches of Si and SiO₂, and missed our mark. Three of those, all by halogens or their atoms, had a stage for which no path to a stable product was found, and the other five were off by 0.8 eV on average (about 80%).", "In a random 44 steps with a whole barrier, a harder search from another seed moved that by a mean 0.04 eV (3%), and lowered no highest saddle by over 0.05 eV, but in two it found only a barrier 0.3 or 0.5 eV (5 or 48%) higher. Of eight with a partial or stray path, it lowered one by 1.05 eV (75% of those barriers' mean). Of 11 with no barrier, it gave a saddle in one. ", "Energies are electronic ones, extrapolated to no smearing, with no zero-point, thermal or entropy terms and no spin–orbit coupling. They hold for this slab and coverage, and the slab's size wasn't varied for this case.", "Only this bond was searched, so the etchant may react more easily at another. "], "doubts": ["This is the flat monohydride, whereas a wafer that was last cleaned in HF is rougher and richer in H.", "Some of these results are doubtful; see the notes after them."], "reacting_bonds": {"mechanism_searched": "A search for the cleavage of just this bond found no path from the whole etchant and surface. So this one asked only for one F–F bond's parting beside it, and the equation tells what followed.", "how_the_search_began": "side on", "bonds_to_break": ["F81–F82"], "pairs_that_the_search_drew_together": ["Si49–F81", "Si52–F82"], "bonds_free_to_break_or_stay": ["Si49–Si52"]}, "outcome": "One saddle was found on the path.", "values": [{"quantity": "barrier", "definition": "The energy of the saddle less that of the path's start.", "eV": {"r²SCAN+rVV10": 0.02, "HSE06-D3(BJ)": 0.05, "rev-vdW-DF2": 0.0, "RPBE": 0.04}, "agreement": "The slab's 3 methods with dispersion span 0.05 eV.", "zero_point_term_to_add_eV": {"r²SCAN+rVV10": -0.01}}, {"quantity": "saddle's energy from the gas", "definition": "The energy of the saddle less that of the reactants apart. It's negative where the saddle lies below the gas's level.", "eV": {"r²SCAN+rVV10": -0.12, "HSE06-D3(BJ)": 0.0, "rev-vdW-DF2": -0.12, "RPBE": 0.1}, "agreement": "The slab's 3 methods with dispersion span 0.12 eV, or 100% of r²SCAN+rVV10's value. RPBE, without dispersion, has the opposite sign to r²SCAN+rVV10.", "zero_point_term_to_add_eV": {"r²SCAN+rVV10": 0.0}}, {"quantity": "reverse barrier, with further reactions", "definition": "The energy of the saddle less that of the path's end. It isn't that of the equation as written, since other bonds have changed too (in the path's end, Si46–H74 formed).", "eV": {"r²SCAN+rVV10": 7.39, "HSE06-D3(BJ)": 7.29, "rev-vdW-DF2": 7.01, "RPBE": 6.66}, "agreement": "The slab's 3 methods with dispersion span 0.38 eV, or 5% of r²SCAN+rVV10's value.", "zero_point_term_to_add_eV": {"r²SCAN+rVV10": -0.08}}, {"quantity": "largest rise", "definition": "Each method's own largest rise from one state to a later one, between the reactants and the products, among the states that it calculated. In r²SCAN+rVV10 it's from the path's start to the saddle.", "eV": {"r²SCAN+rVV10": 0.02, "HSE06-D3(BJ)": 0.05, "rev-vdW-DF2": 0.0, "RPBE": 0.1}, "agreement": "The slab's 3 methods with dispersion span 0.05 eV.", "zero_point_term_to_add_eV": {"r²SCAN+rVV10": -0.01}}, {"quantity": "adsorption energy", "definition": "The energy of the path's start less that of the reactants apart. It's negative where the gas binds, before it reacts. Only places near the reacting sites were searched.", "eV": {"r²SCAN+rVV10": -0.14, "HSE06-D3(BJ)": -0.05, "rev-vdW-DF2": -0.12, "RPBE": 0.06}, "agreement": "The slab's 3 methods with dispersion agree on the sign, and span 0.09 eV, or 64% of r²SCAN+rVV10's value. RPBE, without dispersion, has the opposite sign to r²SCAN+rVV10.", "zero_point_term_to_add_eV": {"r²SCAN+rVV10": 0.01}}, {"quantity": "reaction energy, with further reactions", "definition": "The energy of the path's end less that of the reactants apart. It's negative where the step releases energy. The product is the minimum in which this path ends, and may not be the lowest. It includes changes that the search didn't ask for (in the path's end, Si46–H74 formed).", "eV": {"r²SCAN+rVV10": -7.51, "HSE06-D3(BJ)": -7.29, "rev-vdW-DF2": -7.13, "RPBE": -6.56}, "agreement": "The slab's 3 methods with dispersion agree on the sign, and span 0.38 eV, or 5% of r²SCAN+rVV10's value. RPBE, without dispersion, has the same sign as r²SCAN+rVV10.", "zero_point_term_to_add_eV": {"r²SCAN+rVV10": 0.08}}], "rate_constants": {"about": "log₁₀ of rates in s⁻¹ over one saddle at one site, by harmonic transition-state theory. Each takes its method's energies, and r²SCAN+rVV10's quantum vibrations of the atoms that the zero-point terms cover, with those under 50 cm⁻¹ raised to that. The spread is that of the methods with dispersion. It isn't the whole error, since tunnelling, other paths, anharmonic motion and the other atoms' entropy are left out. None is given where a barrier is too low for the theory, or from a molecule that the method binds by under 3kT. They haven't been checked against measurements, and aren't rates of growth or etching.", "tables": [{"of": "From the gas over the saddle. It's for a free site and an ideal gas at 1 Torr, and holds while adsorbed molecules mostly desorb again. None is given where they would mostly fill the site.", "rates": [{"celsius": 25, "log10_per_second": {"r²SCAN+rVV10": null, "HSE06-D3(BJ)": 3.2, "rev-vdW-DF2": null, "RPBE": 1.6}}, {"celsius": 250, "log10_per_second": {"r²SCAN+rVV10": 4.6, "HSE06-D3(BJ)": 3.4, "rev-vdW-DF2": 4.6, "RPBE": 2.5}, "spread_in_decades": 1.2}, {"celsius": 600, "log10_per_second": {"r²SCAN+rVV10": 4.5, "HSE06-D3(BJ)": 3.7, "rev-vdW-DF2": 4.4, "RPBE": 3.2}, "spread_in_decades": 0.8}]}]}, "notes": ["In the potential, 10 of the 10 paths that were found reached the product with no saddle."], "states": {"about": "All of these are r²SCAN+rVV10's, unless a key names another method. An atom's number is its place in the cell, and a bonded neighbour is any atom within about 1.3 times the sum of the covalent radii, which at a saddle can be a mere contact. Energies count from the surface before the step, with any arriving gas far away. An imaginary wavenumber is from DFT's curvature along a direction that the optimiser's model gave, so its size is a lower limit. Stiff vibrations are the harmonic ones above 1300 cm⁻¹, of the atoms around the reacting bonds alone. Bader's charges are left out where their basins were doubtful, and on a slab with covalent bonds between like atoms, where their signs can mislead. Löwdin's are on another scale, and are too positive by the electrons that their orbitals miss, as their mean shows. A slab's gap and edges are those of the whole thin slab at its k-points, surface states and underside included, so they aren't the material's own. Those points omit Γ, so they can overstate even the slab's gap, and serve only to compare states. Where a molecule has no bound empty level, its LUMO is a state of its box. The dipole is the whole cell's, and is positive where its positive end is on top.", "in_order": [{"state": "the surface before the step", "is": "a minimum", "lengths_Å": {"Si49–Si52": 2.41}, "stiff_vibrations_per_cm": [2159, 2162], "bonded_neighbours_Å": {"Si49": "F80 1.61, Si48 2.35, Si41 2.35, Si52 2.41", "Si52": "H75 1.49, Si43 2.35, Si44 2.35, Si49 2.41"}, "loewdin_charges_e": {"Si49": 0.7, "Si52": 0.12, "mean of all atoms": 0.04}, "gap_eV": {"r²SCAN+rVV10": 1.65, "HSE06-D3(BJ)": 2.08}, "band_edges_from_the_vacuum_eV": {"r²SCAN+rVV10": {"highest_filled": -5.43, "lowest_empty": -3.78}, "HSE06-D3(BJ)": {"highest_filled": -5.68, "lowest_empty": -3.6}}, "dipole_e_Å": -0.09}, {"state": "the arriving gas", "is": "a molecule of F₂", "lengths_Å": {"F81–F82": 1.4}, "bonded_neighbours_Å": {"F81": "F82 1.40", "F82": "F81 1.40"}, "loewdin_charges_e": {"F81": 0.02, "F82": 0.02, "mean of all atoms": 0.02}, "homo_lumo_gap_eV": {"r²SCAN+rVV10": 4.73, "HSE06-D3(BJ)": 7.19}}, {"state": "the path's start", "is": "a minimum", "energy_eV": -0.14, "lengths_Å": {"F81–F82": 1.41, "Si49–F81": 3.32, "Si52–F82": 4.12, "Si49–Si52": 2.42}, "stiff_vibrations_per_cm": [2166, 2171], "bonded_neighbours_Å": {"Si49": "F80 1.62, Si41 2.35, Si48 2.35, Si52 2.42", "Si52": "H75 1.49, Si44 2.35, Si43 2.35, Si49 2.42", "F81": "F82 1.41", "F82": "F81 1.41"}, "loewdin_charges_e": {"Si49": 0.69, "Si52": 0.12, "F81": 0.01, "F82": 0.0, "mean of all atoms": 0.04}, "gap_eV": {"r²SCAN+rVV10": 0.21, "HSE06-D3(BJ)": 1.42}, "dipole_e_Å": -0.1}, {"state": "the saddle", "is": "a saddle", "energy_eV": -0.12, "lengths_Å": {"F81–F82": 1.42, "Si49–F81": 3.33, "Si52–F82": 3.9, "Si49–Si52": 2.42}, "imaginary_wavenumber_per_cm": 79, "stiff_vibrations_per_cm": [2148, 2167], "bonded_neighbours_Å": {"Si49": "F80 1.62, Si41 2.35, Si48 2.36, Si52 2.42", "Si52": "H75 1.49, Si44 2.36, Si43 2.36, Si49 2.42", "F81": "F82 1.42", "F82": "F81 1.42"}, "loewdin_charges_e": {"Si49": 0.69, "Si52": 0.12, "F81": 0.0, "F82": -0.01, "mean of all atoms": 0.04}, "gap_eV": {"r²SCAN+rVV10": 0.16, "HSE06-D3(BJ)": 1.21}, "dipole_e_Å": -0.14}, {"state": "the path's end", "is": "a minimum", "energy_eV": -7.51, "lengths_Å": {"F81–F82": 2.47, "Si49–F81": 3.22, "Si52–F82": 4.62, "Si49–Si52": 2.42}, "stiff_vibrations_per_cm": [2159, 2182], "bonded_neighbours_Å": {"Si49": "F80 1.61, Si41 2.34, Si48 2.37, Si52 2.42", "Si52": "H75 1.49, Si44 2.32, Si43 2.35, Si49 2.42", "F81": "Si51 1.61", "F82": "Si51 1.60"}, "loewdin_charges_e": {"Si49": 0.71, "Si52": 0.14, "F81": -0.47, "F82": -0.47, "mean of all atoms": 0.04}, "gap_eV": {"r²SCAN+rVV10": 1.74, "HSE06-D3(BJ)": 2.18}, "dipole_e_Å": -0.3, "other_bonds_since_the_reactants": "Si46–H74, Si51–F81 and Si51–F82 formed, and Si46–Si51 and Si51–H74 parted"}]}, "structures": {"about": "Positions in Å of the reacting groups and the atoms that hold them, with the vacuum along +z. The minima and saddles are r²SCAN+rVV10's. The slab is periodic in its plane, so two bonded atoms may be printed a cell apart.", "the path's start": "Si41 4.15 6.73 13.72; Si43 4.01 1.43 13.73; Si44 6.72 4.15 13.72; Si48 1.43 4.00 13.73; Si49 3.24 4.92 14.91; Si51 2.21 0.50 14.95; Si52 4.94 3.21 14.95; H75 5.32 2.86 16.34; F80 2.82 5.34 16.42; F81 2.79 3.17 17.71; F82 3.01 1.94 18.35", "the saddle": "Si41 4.16 6.73 13.71; Si43 4.00 1.43 13.74; Si44 6.72 4.15 13.73; Si48 1.43 4.00 13.74; Si49 3.23 4.94 14.92; Si51 2.21 0.48 14.94; Si52 4.93 3.22 14.96; H75 5.31 2.86 16.36; F80 2.84 5.44 16.41; F81 2.71 3.33 17.79; F82 2.66 1.91 17.84", "the path's end": "Si41 4.17 6.74 13.70; Si43 4.02 1.49 13.87; Si44 6.78 4.19 13.69; Si48 1.42 4.06 13.75; Si49 3.26 4.96 14.93; Si51 2.39 1.26 15.63; Si52 5.03 3.32 14.95; H75 5.45 2.99 16.34; F80 2.87 5.42 16.42; F81 2.89 2.32 16.74; F82 2.31 -0.07 16.51"}, "notes_on_the_results": {"doubts": ["By the path's end, Si46–H74 formed, and Si46–Si51 and Si51–H74 parted too. The search didn't ask for that, and the energies include it.", "At the saddle none of the step's own bonds is clearly forming or breaking: each is either well beyond a bond's length or little changed by the unstable mode, in which F82 moves most. So it's either a very loose saddle or that of another motion on the way, such as a group's turning. Values that rest on it are this path's, and a better path may lie lower."]}, "run_times": ["r²SCAN+rVV10 relaxation, with the learned potential PET-MAD choosing the steps, 8 runs (80 to 82 atoms): 23 to 52 s each on 16 vCPUs (AMD EPYC, Intel Xeon).", "r²SCAN+rVV10 single point, with a search for lower electronic states, 11 runs (80 to 82 atoms): 44 to 197 s each on 16 vCPUs (AMD EPYC, Intel Xeon).", "search for the step's paths with the learned potential PET-MAD and D3(BJ), 2 runs (82 atoms): 606 to 5,974 s each on 16 vCPUs (AMD EPYC).", "starts for a second search with the learned potential PET-MAD and D3(BJ), 2 runs (82 atoms): 353 to 412 s each on 8 vCPUs (AMD EPYC).", "searches for saddles and their ends with a learned potential, and not DFT, 2 runs (82 atoms): 19 to 181 s each on one shared H100.", "search for the lowest product with the learned potential PET-MAD and D3(BJ) (82 atoms): 291 s on 16 vCPUs (AMD EPYC).", "r²SCAN+rVV10 relaxation of a molecule in the DFT code, with the learned potential PET-MAD choosing the steps (2 atoms): 16 s on 8 vCPUs (AMD EPYC).", "r²SCAN+rVV10 single point of a molecule in the DFT code, with a search for lower electronic states (2 atoms): 18 s on 8 vCPUs (AMD EPYC).", "rev-vdW-DF2 single point of a molecule in the DFT code, with a search for lower electronic states (2 atoms): 8 s on 8 vCPUs (AMD EPYC).", "RPBE single point of a molecule in the DFT code, with a search for lower electronic states (2 atoms): 5 s on 8 vCPUs (AMD EPYC).", "HSE06-D3(BJ) single point of a molecule in the DFT code, with a search for lower electronic states (2 atoms): 14 s on 8 vCPUs (AMD EPYC).", "ωB97M-V single point of a molecule in the DFT code, with a search for lower electronic states (2 atoms): 33 s on 8 vCPUs (AMD EPYC).", "rev-vdW-DF2 single point, with a search for lower electronic states, 4 runs (80 to 82 atoms): 32 to 83 s each on 16 vCPUs (AMD EPYC, Intel Xeon).", "RPBE single point, with a search for lower electronic states, 4 runs (80 to 82 atoms): 26 to 69 s each on 16 vCPUs (AMD EPYC, Intel Xeon).", "HSE06-D3(BJ) single point, with a search for lower electronic states, 2 runs (80 atoms): 16 to 17 s each on one H200.", "ωB97M-V single point, with a search for lower electronic states (80 atoms): 31 s on one H100.", "HSE06-D3(BJ) single point, with a search for lower electronic states (82 atoms): 15 s on one H100.", "ωB97M-V single point, with a search for lower electronic states (82 atoms): 32 s on one H200.", "r²SCAN+rVV10 force constants by finite differences in the DFT code, 6 runs (80 to 82 atoms): 633 to 1,794 s each on 16 vCPUs (Intel Xeon, Intel Xeon 6975P-C, Intel Xeon Platinum 8259CL).", "r²SCAN+rVV10 force constants by finite differences in the DFT code (2 atoms): 20 s on 8 vCPUs (AMD EPYC).", "r²SCAN+rVV10 search for saddles and their ends in the DFT code, with the learned potential PET-MAD choosing the steps (82 atoms): 927 s on 16 vCPUs (AMD EPYC).", "rev-vdW-DF2 single points on 3 structures in the DFT code, with a search for lower electronic states (82 atoms): 228 s on 16 vCPUs (Intel Xeon).", "RPBE single points on 3 structures in the DFT code, with a search for lower electronic states (82 atoms): 230 s on 16 vCPUs (AMD EPYC).", "HSE06-D3(BJ) single points on 3 structures in the DFT code, with a search for lower electronic states (82 atoms): 55 s on one H200.", "search for open lines to the bond with the learned potential PET-MAD and D3(BJ) (82 atoms): 332 s on 16 vCPUs (Intel Xeon).", "r²SCAN+rVV10 search for a direct attack in the DFT code, with the learned potential PET-MAD choosing the steps (82 atoms): 993 s on 16 vCPUs (Intel Xeon).", "search for an intact product with the learned potential PET-MAD and D3(BJ) (82 atoms): 270 s on 16 vCPUs (AMD EPYC).", "HSE06-D3(BJ) single point, with a search for lower electronic states (82 atoms): 460 s on 16 vCPUs (AMD EPYC).", "ωB97M-V single point, with a search for lower electronic states (82 atoms): 1,150 s on 16 vCPUs (Intel Xeon)."]}